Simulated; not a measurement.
{"formula": "PbAlIrO6", "space_group": "P-31c", "property": "plasma frequency and Fermi velocity", "method": {"name": "r²SCAN", "program": "The DFT code and BoltzTraP2 26.3.1", "known_error": "In our tests on 28 metals, its plasma frequencies missed the measured ones by 13% in the median and were mostly too high, most of all in the magnets Fe and FeSn, at 1.7 and 2.6 times the measured."}, "notes": ["BoltzTraP2 interpolated the bands from 2369 irreducible k-points. The sums over the Fermi surface are at 300 K, without spin–orbit coupling. The plasma frequency is Drude's, unscreened. All electrons are taken to have one mean free path λ, which isn't calculated. Correlations that make electrons heavier are left out.", "These are the figures of the magnetic order that is given, and can change much with that order.", "The remaining notes are on the crystal's structure and ground state.", "Without a U, r²SCAN can turn an insulating oxide or halide with moments into a metal.", "The magnetic orders were compared without spin–orbit coupling, which is strong on Ir, and can change which is lowest.", "r²SCAN can give a metal moments that are too large, or that the real one lacks, and can choose the wrong order."], "caution": "Some of these results are doubtful; see the notes after them.", "values": {"plasma_frequency_eV": 0.48, "rms_fermi_velocity_1e5_m_per_s": 1.25, "resistivity_times_mean_free_path_1e-16_ohm_m2": 293, "lowest_plasma_frequency_eV": 0.28, "highest_plasma_frequency_eV": 0.56, "resistivity_times_mean_free_path_along_best_axis_1e-16_ohm_m2": 225, "resistivity_times_mean_free_path_along_worst_axis_1e-16_ohm_m2": 759}, "structure": {"cell": {"a": 5.049, "c": 9.251}, "sites": [["Pb", "2b", 0, 0, 0], ["Al", "2c", "1/3", "2/3", 0.25], ["Ir", "2d", "2/3", "1/3", 0.25], ["O", "12i", 0.0071, 0.3683, 0.1374]], "relaxed_in": "r²SCAN", "starting_structure": "a calculated one from the Alexandria database"}, "ground_state": {"method": "r²SCAN", "program": "dft", "energy_above_hull_meV_per_atom": 56, "magnetic_order": "antiferromagnetic"}, "notes_on_the_results": {"notes": ["The plasma frequency is 0.56 eV in the ab plane and 0.28 along c, with a root mean square of 0.48. On their own k-mesh, these sums have 0.064 states per eV and atom at the Fermi level.", "The resistivity times λ is 225 × 10⁻¹⁶ Ω m² in the ab plane and 759 along c, with a harmonic mean of 293.", "In this method it has few carriers, whose number rests on a slight overlap of the bands, so these figures are only rough.", "The remaining notes are on the crystal's structure and ground state.", "The Ir ions lie on a symmetry axis and, by a rough count from the net moment, may have their d level partly filled, and no run started from a Jahn–Teller distortion that alternates from ion to ion. So r²SCAN could have missed a gap that needs such a distortion, or an order of the orbitals or charges.", "Spin–orbit coupling takes the ground state's density of states at the Fermi level from 0.08 to 0.11 per eV per atom."]}, "run_times": {"this_property": ["r²SCAN single point with band energies, 13 runs (18 atoms, 600 k-points, spin-polarised): from 43 s (bands at 320 k-points) to 2.0 min (bands at 593 k-points) on 16 vCPUs, summing to 17 min.", "BoltzTraP2, band interpolation and Boltzmann transport, 5 runs (18 atoms, 8 bands): from 3 s (126 irreducible k-points) to 39 s (2,369 irreducible k-points) on 4 vCPUs (AMD EPYC), summing to 57 s.", "Together these used 4.5 vCPU-hours."]}}